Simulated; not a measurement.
{"formula": "Nb2Se2S", "space_group": "P2_1/m", "property": "electric field gradients and quadrupole couplings", "method": {"name": "r²SCAN", "program": "dft", "known_error": "In our tests on 74 crystals, 83 quadrupole couplings of various elements lay typically 10% from the measured ones, and within 25% four times in five, though small ones can be far off."}, "notes": ["The gradients are for atoms at rest. Vzz is the tensor's principal value of largest size. A coupling is the size of eQVzz/h, for the isotope's tabulated quadrupole moment Q (Stone, IAEA, INDC(NDS)-0833, 2021). A site's number counts its element's sites in the structure's order."], "caution": "Some of these results are doubtful; see the notes after them.", "structure": {"cell": {"a": 6.5, "b": 3.446, "c": 9.177, "beta": 104.91}, "sites": [["Nb", "2e", 0.1197, 0.25, 0.1367], ["Nb", "2e", 0.3251, 0.25, 0.5085], ["Se", "2e", 0.7263, 0.25, 0.0131], ["Se", "2e", 0.9706, 0.25, 0.6572], ["S", "2e", 0.5113, 0.25, 0.3082]], "relaxed_in": "r²SCAN", "starting_structure": "a calculated one, made by putting other elements into a structure from the Materials Project or the Crystallography Open Database and relaxing it with the learned potential PET-OMat"}, "values": {"sites": {"Nb1": {"Vzz_1e21_V_per_m2": -6.05, "asymmetry": 0.73, "Vzz_axis": "at 16° to its shortest bond (to Se)", "isotope": "93Nb", "quadrupole_coupling_size_MHz": 46.8, "highest_NQR_line_MHz": 7.46}, "Nb2": {"Vzz_1e21_V_per_m2": -2.39, "asymmetry": 0.92, "Vzz_axis": "at 38° to its shortest bond (to S)", "isotope": "93Nb", "quadrupole_coupling_size_MHz": 18.5, "highest_NQR_line_MHz": 2.87}, "Se1": {"Vzz_1e21_V_per_m2": -4.78, "asymmetry": 0.36}, "Se2": {"Vzz_1e21_V_per_m2": -2.87, "asymmetry": 0.45}, "S": {"Vzz_1e21_V_per_m2": 2.16, "asymmetry": 0.39, "isotope": "33S", "quadrupole_coupling_size_MHz": 3.62, "highest_NQR_line_MHz": 1.86}}}, "ground_state": {"method": "r²SCAN", "program": "dft", "energy_above_hull_meV_per_atom": 38, "magnetic_order": "none"}, "notes_on_the_results": {"notes": ["By Löwdin's projections, Nb1's d orbitals hold 4.18 electrons, and dxy + dx²−y² − (dxz + dyz)/2 − dz² is −0.23, with z along the axis of Vzz; Nb2's d orbitals hold 4.19 electrons, and dxy + dx²−y² − (dxz + dyz)/2 − dz² is −0.07, with z along the axis of Vzz. These counts move charge from anions to cations, so they compare only between sites with like neighbours, and to about 0.03 electron. A positive imbalance makes Vzz more positive, but uneven p orbitals, which aren't counted, often outweigh it.", "At Se1, Se2 and S, a coarser mesh of k-points may change the gradient by up to a quarter, or by 0.04 × 10²¹ V/m² where it is small.", "Where the asymmetry is near 1, Vzz's sign and axis say little."]}, "run_times": {"this_property": ["r²SCAN single point with electric field gradients, 2 runs (10 atoms): 16 s (910 k-points) and 37 s (2,016 k-points) on 16 vCPUs (AMD EPYC).", "r²SCAN single point (10 atoms, 432 k-points): 20 s on 16 vCPUs (AMD EPYC).", "Together these used 19 vCPU-minutes."]}}